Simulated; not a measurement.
{"formula": "PbMnO3", "space_group": "Pm-3m", "property": "magnetocrystalline anisotropy and orbital moments", "method": {"name": "r²SCAN with spin–orbit coupling, by second variation with a local stand-in for r²SCAN's exchange–correlation kernel in the spins' response", "program": "dft", "known_error": "On 20 ferromagnetic metals in our tests, given their measured structures and orders, it had the measured easy direction for 15 and the anisotropy constant within a factor of two for 10, but another order can reverse its sign."}, "notes": ["These values belong to the calculated collinear order, which may well not be the real one, and another order would have others.", "The finest k-mesh has 686 points, with 45 empty bands and a smearing of 0.1 eV.", "By its cubic symmetry the crystal has no anisotropy of second order.", "The remaining notes are on the crystal's structure and ground state.", "r²SCAN+U can choose the wrong magnetic order, or give one to a crystal that really has none."], "caution": "The crystal's structure or ground state is in some doubt; see the notes after the results.", "values": {"anisotropy_constant_MJ_per_m3": null}, "structure": {"cell": {"a": 3.852}, "sites": [["Pb", "1a", 0, 0, 0], ["Mn", "1b", 0.5, 0.5, 0.5], ["O", "3c", 0, 0.5, 0.5]], "relaxed_in": "r²SCAN+U (U = 1.7 eV on Mn)", "starting_structure": "a calculated one from the Open Quantum Materials Database"}, "ground_state": {"method": "r²SCAN+U", "program": "dft", "energy_above_hull_meV_per_atom": 146, "magnetic_order": "ferromagnetic"}, "notes_on_the_results": {"notes": ["None of the figures below is given as a value, since it is an oxide or a halide that comes out as a metal, which is often false and then spoils the anisotropy.", "Spin–orbit coupling is added to the collinear state by second variation. In r²SCAN the spin moments within atomic spheres are Mn 2.67 μB. This calculation leaves out the U, so its moments and gap differ from the ground state's. The net spin moment gives μ₀M = 0.61 T.", "Orbital moments within atomic spheres, in second variation, with the spins along a, and positive where parallel to the atom's spin: Pb 0.002; Mn −0.017 μB.", "The remaining notes are on the crystal's structure and ground state.", "The crystal lies 146 meV per atom above another structure of this formula, one from Alexandria in space group R-3.", "The crystal comes out as a metal with its U, which suits insulators: a U favours moments, and an order of charges or orbitals that would open a gap can be missed."]}, "run_times": {"this_property": ["r²SCAN single point with force-theorem magnetic anisotropy (5 atoms, 686 k-points, spin-polarised): 15 s on 4 vCPUs (AMD EPYC)."]}}